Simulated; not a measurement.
{"formula": "Rb6Au2Br3Cl", "space_group": "C2/m", "property": "spin–orbit splittings at the band edges", "method": {"name": "r²SCAN with spin–orbit coupling", "program": "dft", "known_error": "In our tests on 11 semiconductors with no atom heavier than tellurium, r²SCAN's split-off energies were typically 5% under the measured ones (in Carrier and Wei, arXiv:cond-mat/0403409), while its gaps are usually too narrow, and its spin splittings have had only one test against measurement (Sakano et al., arXiv:1205.3005)."}, "notes": ["The bands, and so the gap, were made self-consistent with spin–orbit coupling, with no atom moved.", "The crystal has an inversion, which with time reversal keeps every level twofold, so no band's spins are split.", "Coordinates of k are in the reciprocal axes of the conventional cell.", "The remaining notes are on the crystal's structure and ground state.", "In our tests on compounds of Rh, Ir, Pd, Pt or Au with oxygen or a halogen, the gap in r²SCAN+rVV10 was typically 30 to 50% narrower than HSE06's, which may itself be too wide."], "structure": {"cell": {"a": 20.983, "b": 4.791, "c": 9.654, "beta": 103.57}, "sites": [["Rb", "4i", 0.1632, 0, 0.5833], ["Rb", "4i", 0.1657, 0, 0.0886], ["Rb", "4i", 0.4995, 0, 0.7406], ["Au", "4i", 0.3328, 0, 0.1626], ["Br", "2a", 0, 0, 0], ["Br", "4i", 0.3322, 0, 0.6619], ["Cl", "2c", 0, 0, 0.5]], "relaxed_in": "r²SCAN+rVV10", "starting_structure": "a calculated one from the Alexandria database"}, "values": {"r²SCAN_gap_without_the_coupling_eV": 3.57, "r²SCAN_gap_with_the_coupling_eV": 3.52, "valence_top_at": "near k = (1.06, 0.44, −0.46)", "conduction_bottom_at": "zone-boundary point k = (1, 0, −0.5)", "valence_spin_splitting_meV": 0, "valence_spin_splitting_coefficient_α_eV_Å": 0, "conduction_spin_splitting_meV": 0, "conduction_spin_splitting_coefficient_α_eV_Å": 0}, "ground_state": {"method": "r²SCAN+rVV10", "program": "dft", "energy_above_hull_meV_per_atom": 45, "magnetic_order": "none"}, "notes_on_the_results": {"notes": ["Without the coupling, neither edge is a threefold level that lies clear of the other bands, so no split-off energy is given."]}, "run_times": {"this_property": ["r²SCAN single point, 2 runs (12 atoms): 13 s (24 k-points) and 30 s (96 k-points) on 4 vCPUs (Intel Xeon).", "r²SCAN single point with band energies, 2 runs (12 atoms, 24 k-points): 12 s (bands at 61 k-points) and 14 s (bands at 76 k-points) on 16 vCPUs (Intel Xeon).", "r²SCAN single point with band energies (12 atoms, 24 k-points, bands at 30 k-points): 28 s on 4 vCPUs (Intel Xeon).", "r²SCAN+SOC single point with band energies (12 atoms, 24 k-points, with a search for the band edges over many further k-points): 30 s on 16 vCPUs (Intel Xeon).", "Together these used 20 vCPU-minutes."]}}